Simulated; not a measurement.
{"step": "cyclo[C(CH2O)CHCHCHCH]* → cyclo[C(CH2)CHCHCHCH]* + O*", "face": "Rh(100)", "about": "Part of a network of reactions for the thermal atomic layer deposition of Rh on itself. The slab was cut from the crystal at rev-vdW-DF2's lattice (a = 3.811 Å), and is 7.6 Å thick, with its lowest 60% of atoms held. In rev-vdW-DF2 its surface energy is 14% above that of the lowest face that was tried, (111). In rev-vdW-DF2's tests of this slab with Cl, CO and an adatom, a finer k-mesh than the energies' moved an energy of adsorption by up to 0.01 eV (0.6%), a wider cell (where the site was the same) by 0.007 eV (0.4%), and more held layers by 0.02 eV (1.1%), where the percentages are of those energies' mean size.", "method": "Plane-wave PAW DFT in our DFT code. rev-vdW-DF2 made the structures and vibrations, from starts that learned potentials proposed, and r²SCAN+rVV10, optB88-vdW and RPBE are single points on those structures. optB88-vdW is close kin to rev-vdW-DF2, so their agreement shows little, and RPBE has no dispersion, so it binds large fragments too weakly. A star marks what is adsorbed. Each fragment is alone in its cell on a clean face, where a film that grows is crowded and rough. Energies are electronic, with no zero-point energy unless they say so. The slab is Rh80, with its lowest 48 atoms held, in a cell of 1.16 nm² by 25 Å, with a dipole correction. Its k-mesh is 2×2 shifted for structures and 3×3 for energies, which are extrapolated from a Gaussian smearing of 0.2 eV. Each energy had a search for lower electronic states. rev-vdW-DF2's also tested for a magnet, and the other methods have spin only where it found one. Wavenumbers are with the slab held still, so by the reduced mass the stretch of a bond to one of its atoms is too low, by up to about half where that atom is much the lighter. Reactants and products are each at their lowest found, and apart, from runs that aren't among those timed here. Atoms count as bonded within 1.22 times the sum of their covalent radii plus 0.1 Å, and hollows of different stacking aren't told apart.", "search": "The learned potential PET-MAD began 18 scans and 40 guesses with the bonds half made, and refined the lowest, which it also tried at 24 other places. Another learned potential climbed from 32 copies of the lowest tops. DFT tried 3 of the lowest paths, and a lower one may exist. Moves between sites and conformers are taken to be faster than the step. One calculator jumped between all these structures, which is the likely cause of any warning on its trajectory's energy.", "known_errors": ["Against 15 barriers of small molecules on Ru, Rh, Ir and NiAl, derived from measurements (three are those of functionals that match molecular beams, one of them RPBE), the mean absolute error was 0.41 eV (46% of the mean size) in rev-vdW-DF2, 0.50 (55%) in r²SCAN+rVV10, 0.35 (39%) in optB88-vdW and 0.16 (18%) in RPBE. On average rev-vdW-DF2 put the 7 from the gas 0.56 eV (77%) too low, the 5 splittings on the surface 0.29 eV (31%) too low and the 3 recombinations 0.28 eV (22%) too high. In rev-vdW-DF2, 29 differences between them of over 0.2 eV (0.87 on average) were 58% off, and 86% had the right sign. So rev-vdW-DF2 missed our pass mark (0.2 eV and 25%, with differences under 50% off and 85% right in sign). RPBE met it. Trends between faces are barely tested. No measured case had a halogen, a precursor or a large ligand, or was on Mo or a silicide.", "A random 162 steps were searched again on PET-MAD alone, about three times as hard and from another seed. In rev-vdW-DF2 its top was over 0.1 eV lower (about 14% of a typical barrier) in 24, and that much higher in 11. Only 10 of the lower ones were converged saddles that lead to the products, and those were at most 0.5 eV lower.", "As a test of the program alone, VASP made r²SCAN+rVV10 single points on the same structures for 1099 steps of smaller fragments without spin. Its barriers differed from our DFT code's by a mean 0.004 eV (0.6% of their mean size), and by at most 0.03."], "outcome": "The top is a saddle that was converged on DFT's forces, with a negative curvature along its mode. DFT relaxations from its two sides gave the structures before and after it. Those could stop at 0.05 eV/Å, so either may be a shelf and no true minimum.", "top_above_the_reactants_eV": {"rev-vdW-DF2": 0.97, "r²SCAN+rVV10": 1.07, "optB88-vdW": 0.91, "RPBE": 0.92, "range": "0.16 eV, 17% of their mean size (0.16 eV without RPBE)"}, "reaction_energy_eV": {"rev-vdW-DF2": -0.32, "r²SCAN+rVV10": -0.39, "optB88-vdW": -0.32, "RPBE": -0.32, "range": "0.07 eV, 21% of their mean size (0.07 eV without RPBE)", "signs": "agree"}, "rates": {"about": "By transition-state theory, at kT/h over the highest in free energy of the top and the two sides, with no tunnelling, diffusion or count of equivalent paths. Where two fragments meet, a constant is per site, and is to be multiplied by both coverages. The adsorbate's atoms vibrate harmonically on a rigid slab, with imaginary modes and those under 50 cm⁻¹ raised to that, which understates the entropy of what is loosely bound.", "°C": [200, 300, 400], "forward": {"rev-vdW-DF2_zero_point_change_to_the_top_eV": -0.08, "rev-vdW-DF2_prefactor_over_the_top_at_300_°C_per_s": "2.1e+13", "log10_rate_constant_per_s": {"rev-vdW-DF2": [3.8, 5.5, 6.7], "r²SCAN+rVV10": [2.6, 4.6, 6.0], "optB88-vdW": [4.3, 6.0, 7.1], "RPBE": [4.3, 5.9, 7.1], "range": [1.7, 1.4, 1.1], "range_without_RPBE": [1.7, 1.4, 1.1]}}, "backward": {"rev-vdW-DF2_zero_point_change_to_the_top_eV": -0.01, "rev-vdW-DF2_prefactor_over_the_top_at_300_°C_per_s": "4.6e+12", "log10_rate_constant_per_s": {"rev-vdW-DF2": [-0.9, 1.4, 3.1], "r²SCAN+rVV10": [-2.8, -0.1, 1.8], "optB88-vdW": [-0.4, 1.9, 3.5], "RPBE": [-0.4, 1.9, 3.5], "range": [2.4, 2.0, 1.7], "range_without_RPBE": [2.4, 2.0, 1.7]}}}, "in_rev-vdW-DF2": {"apart": {"cyclo[C(CH2O)CHCHCHCH]*": "O to 2 Rh; C to 2 Rh; C to 1 Rh (×4)", "cyclo[C(CH2)CHCHCHCH]*": "C to 1 Rh (×6)", "O*": "O to 4 Rh"}, "along_the_path": {"before": {"eV_against_the_top_on_the_structures_mesh": -0.94, "parting_O1–C2_Å": 1.43, "bonded": "O to 2 Rh; C to 2 Rh; C to 1 Rh (×4)"}, "top": {"eV_against_the_top_on_the_structures_mesh": 0.0, "parting_O1–C2_Å": 2.22, "bonded": "O to 2 Rh; C to 1 Rh (×5)"}, "after": {"eV_against_the_top_on_the_structures_mesh": -1.35, "parting_O1–C2_Å": 4.29, "bonded": "O to 4 Rh; C to 1 Rh (×6)"}}, "at_the_top": {"bonds_to_the_slab_Å": {"O1–Rh(s)": [1.93, 1.93], "C5–Rh(s)": [2.44], "C6–Rh(s)": [2.21], "C8–Rh(s)": [2.13], "C10–Rh(s)": [2.12], "C12–Rh(s)": [2.15]}, "own_bonds_Å": {"C2–C5": 1.39, "C5–C6": 1.47, "C6–C8": 1.46, "C8–C10": 1.48, "C5–C12": 1.47, "C10–C12": 1.48}, "bader_charge_e": -0.77, "bader_charges_e": {"O1": -0.73, "C2": 0.05, "C5": -0.06, "C6": -0.11, "C8": -0.09, "C10": -0.09, "C12": -0.1}, "work_function_eV": {"clean": 5.37, "with_it": 4.56}, "d_band_centre_of_the_bonded_atoms_when_clean_eV": -1.7, "largest_move_of_a_slab_atom_Å": 0.12, "wavenumbers_cm-1": "218i 78 99 115 181 317 324 390 397 412 432 571 586 638 700 745 749 779 828 875 877 907 920 928 978 1014 1190 1191 1256 1266 1285 1385 1470 3013 3036 3040 3066 3069 3165", "structure_Å": "O1 0.00 0.00 1.41; C2 0.35 -1.66 2.84; H3 1.35 -1.29 3.09; H4 -0.50 -1.17 3.30; C5 0.20 -2.91 2.25; C6 1.28 -3.90 2.07; H7 2.27 -3.75 2.51; C8 0.66 -5.23 2.03; H9 1.12 -6.07 2.56; C10 -0.81 -5.05 2.02; H11 -1.44 -5.76 2.57; C12 -1.09 -3.61 2.07; H13 -1.98 -3.24 2.59; Rh(s) -1.41 -0.16 0.11; Rh(s) 1.40 -0.15 0.09; Rh(s) 1.37 -2.87 0.12; Rh(s) 1.33 -5.56 0.04; Rh(s) -1.36 -5.55 0.03; Rh(s) -1.39 -2.90 0.06"}}, "run_times": ["a search for a fragment's poses with the learned potential PET-MAD (93 atoms): 1,229 s on 16 vCPUs (Intel Xeon).", "a search for a step's saddles with the learned potential PET-MAD (93 atoms): 2,378 s on 16 vCPUs (Intel Xeon).", "rev-vdW-DF2 search for a saddle and its ends in our DFT code, with the learned potential PET-MAD choosing the steps, 2 runs (93 atoms): 457 to 4,105 s each on 16 vCPUs (AMD EPYC, Intel Xeon).", "rev-vdW-DF2 relaxation of a slab in our DFT code (80 atoms): 67 s on 16 vCPUs (Intel Xeon).", "rev-vdW-DF2 single point on a slab in our DFT code, with a search for lower electronic states, 3 runs (80 to 93 atoms): 36 to 1,264 s each on 16 vCPUs (AMD EPYC, Intel Xeon).", "r²SCAN+rVV10 single point on a slab in our DFT code, with a search for lower electronic states, 2 runs (80 to 93 atoms): 157 to 506 s each on 16 vCPUs (AMD EPYC, Intel Xeon).", "optB88-vdW single point on a slab in our DFT code, with a search for lower electronic states, 2 runs (80 to 93 atoms): 60 to 129 s each on 16 vCPUs (AMD EPYC, Intel Xeon).", "RPBE single point on a slab in our DFT code, with a search for lower electronic states, 2 runs (80 to 93 atoms): 108 to 153 s each on 16 vCPUs (AMD EPYC, Intel Xeon).", "searches for saddles and their ends with a learned potential, and not DFT (93 atoms): 22 s on one shared H100.", "rev-vdW-DF2 force constants of an adsorbate by finite differences in our DFT code, 3 runs (93 atoms): 454 to 1,024 s each on 16 vCPUs (AMD EPYC, Intel Xeon)."]}